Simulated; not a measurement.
{"formula": "C15H16AgN3O3S", "space_group": "P-1", "property": "surface energy and band edges", "of": {"face": "(0 1 0)", "termination": "H (out of 3 H), with H at 0.31 Å, half a plane of C at 0.98 Å, C at 1.15 Å, 2 H at 1.35 Å, H at 1.47 Å, C at 1.90 Å, 2 H (out of 3 H) at 1.99 Å and C at 2.07 Å beneath it as cut"}, "method": {"name": "r²SCAN+rVV10 on a slab, with HSE06 for the band edges that are marked so", "program": "dft", "known_error": "In our tests on ten faces, ionisation energies were on average 0.4 eV off in HSE06 and 0.8 in r²SCAN, and up to 1.1 and 1.7 too low (MgO), and seven faces' affinities 0.3 and 0.4 eV off on average, and up to 0.9 and 1.2; the surface energy is untested."}, "notes": ["Layers, chains or molecules can stay where the learned potential left them, with forces under the limit, so the outer atoms' moves are unsure.", "The cut isn't flat, but goes round some atoms.", "The cut breaks no bond between nearest neighbours.", "The slab is bare and stoichiometric. A learned potential (PET-OMat) chose its cut and starting positions, from which r²SCAN+rVV10 relaxed it, with its middle held. A reconstruction may have been missed.", "The remaining notes are on the crystal's structure and ground state.", "r²SCAN+rVV10 puts Cu's and Ag's filled d levels too high, so such a compound's gap is typically 0.6 to 1.1 eV too narrow, and can close."], "values": {"surface_energy_J_per_m2": 0.11, "ionisation_energy_eV": 4.43, "electron_affinity_eV": 1.53, "ionisation_energy_hse06_eV": 4.85, "electron_affinity_hse06_eV": 1.15, "gap_at_face_eV": 2.9, "tensile_surface_stress_averaged_over_directions_N_per_m": 0.0, "outer_atoms_move_out_from_slab_middle_A": {"H": 0.02}}, "structure": {"cell": {"a": 7.528, "b": 9.807, "c": 11.405, "alpha": 73.64, "beta": 75.05, "gamma": 74.55}, "sites": [["Ag", "2i", 0.1255, 0.4897, 0.0824], ["C", "2i", 0.0266, 0.2486, 0.827], ["C", "2i", 0.1262, 0.0987, 0.8085], ["C", "2i", 0.1592, 0.7571, 0.5368], ["C", "2i", 0.1682, 0.8305, 0.6218], ["C", "2i", 0.223, 0.6061, 0.5572], ["C", "2i", 0.2393, 0.7559, 0.7284], ["C", "2i", 0.2434, 0.1555, 0.1568], ["C", "2i", 0.2682, 0.3987, 0.4601], ["C", "2i", 0.273, 0.2548, 0.3109], ["C", "2i", 0.2928, 0.5289, 0.6649], ["C", "2i", 0.2999, 0.6053, 0.749], ["C", "2i", 0.3236, 0.0171, 0.2148], ["C", "2i", 0.3562, 0.1179, 0.375], ["C", "2i", 0.3823, -0.001, 0.3255], ["C", "2i", 0.4837, 0.3352, 0.8732], ["O", "2i", 0.0564, 0.2894, 0.915], ["O", "2i", 0.0823, 0.6744, 0.2448], ["O", "2i", 0.3361, 0.3001, 0.5394], ["N", "2i", 0.2108, 0.542, 0.4661], ["N", "2i", 0.2203, 0.2726, 0.2023], ["N", "2i", 0.2381, 0.3809, 0.3509], ["H", "2i", 0.0218, 0.0347, 0.8195], ["H", "2i", 0.1042, 0.8154, 0.4532], ["H", "2i", 0.1199, 0.9475, 0.6045], ["H", "2i", 0.1519, 0.6115, 0.3941], ["H", "2i", 0.2069, 0.1086, 0.7132], ["H", "2i", 0.2192, 0.0433, 0.8743], ["H", "2i", 0.1755, 0.4727, 0.2943], ["H", "2i", 0.1933, 0.1766, 0.0709], ["H", "2i", 0.2474, 0.8129, 0.795], ["H", "2i", 0.3388, 0.9261, 0.1743], ["H", "2i", 0.3396, 0.4127, 0.68], ["H", "2i", 0.3726, 0.2828, 0.874], ["H", "2i", 0.3979, 0.1092, 0.4609], ["H", "2i", 0.4475, 0.8924, 0.3736], ["H", "2i", 0.4062, 0.6671, 0.21], ["H", "2i", 0.4534, 0.7178, 0.0449], ["S", "2i", 0.3872, 0.5197, 0.8872]], "relaxed_in": "r²SCAN+rVV10", "starting_structure": "a measured one from the Crystallography Open Database", "slab": {"atoms": 234, "thickness_A": 27.6, "surface_cell": {"a": 7.53, "b": 11.4, "gamma": 105.0}}}, "ground_state": {"method": "r²SCAN+rVV10", "program": "dft", "energy_above_hull_meV_per_atom": 181, "magnetic_order": "none"}, "run_times": {"this_property": ["The learned potential PET-OMat, first guess at the structure, which DFT may not use (78 atoms): 64 s on 4 vCPUs (AMD EPYC).", "The learned potential PET-OMat, screening and relaxations of candidate slabs, 6 runs: from 7 s (at most 128 atoms) to 21 min (at most 200 atoms, 9 faces) on 16 vCPUs (Intel Xeon), summing to 33 min.", "r²SCAN+rVV10 relaxation in a fixed cell, 6 runs (cell with vacuum): from 2.4 min (156 atoms, 6 k-points, 20 steps) to 7.3 min (234 atoms, 4 k-points, 21 steps) on 16 vCPUs (Intel Xeon), summing to 24 min.", "r²SCAN+rVV10 single point, 12 runs: from 16 s (78 atoms, 18 k-points) to 1.8 min (234 atoms, 6 k-points, cell with vacuum) on 16 vCPUs (Intel Xeon), summing to 9.4 min.", "r²SCAN+rVV10 single point with band energies, 5 runs: from 15 s (78 atoms, 12 k-points, bands at 1 k-point) to 3.0 min (234 atoms, 6 k-points, bands at 14 k-points, cell with vacuum) on 16 vCPUs (Intel Xeon), summing to 8.0 min.", "HSE06 single point with band energies (78 atoms, 12 k-points, bands at 3 k-points): 2.1 min on 32 vCPUs (Intel Xeon).", "HSE06 single point, 3 runs (156 atoms, 4 k-points, cell with vacuum): 3.2 to 6.2 min each on 16 vCPUs (Intel Xeon), summing to 13 min.", "Together these used 25 vCPU-hours.", "These runs were for 3 cuts of its faces together."]}}